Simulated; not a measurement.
{"formula": "TiO2", "space_group": "P4_2/mnm", "property": "point defect", "of": {"defect": "Cl on O's site"}, "method": {"name": "HSE06 supercell at one k-point, with the atoms relaxed from where r²SCAN left them after a search in PBEsol, and corrected for its size, with r²SCAN's changes of energy in a larger supercell of 192 atoms", "program": "VASP 6.6.1, with our DFT code for the band gap and the permittivities, and pydefect 0.10.1 for the correction", "known_error": "Twenty donors' levels were 0.13 eV from measured ones on average, but the eight deeper than 0.1 eV were 0.3 off and the worst 1.2; those tests had no larger supercell and no relaxation in the hybrid."}, "notes": ["Only the nearest neighbours are listed, so longer bonds may be left out.", "In such a compound of Ti, HSE06's gap may be too wide as well as too narrow, and the levels' depths err with it.", "The remaining notes are on the crystal's structure and ground state.", "A real form can lie above another if it is made at high pressure or temperature. DFT can also misrank two forms, as r²SCAN puts rutile above anatase, and hcp Co above bcc.", "The gap in r²SCAN is typically 20 to 30% too narrow, by our tests."], "structure": {"cell": {"a": 4.597, "c": 2.954}, "sites": [["Ti", "2a", 0, 0, 0], ["O", "4f", 0.3046, 0.3046, 0]], "relaxed_in": "r²SCAN", "starting_structure": "a measured one from the Crystallography Open Database"}, "values": {"host_band_gap_eV": 3.4, "stable_charges": [1, 0], "further_charges_may_be_stable": true, "transition_levels": [{"charges": "+1/0", "above_valence_band_eV": 3.15, "below_conduction_band_eV": 0.25}], "capture_of_a_carrier": {"charge_before": 0, "captures": "hole", "zero_phonon_line_eV": 3.15, "relaxation_energy_eV": 0.8, "mean_phonon_energy_meV": 82, "huang_rhys_factor": 9.8, "classical_barrier_to_nonradiative_capture_eV": 1.73, "emission_peak_if_radiative_eV": 2.35, "emission_width_at_300_K_eV": 0.63}}, "ground_state": {"method": "r²SCAN", "program": "our DFT code", "energy_above_hull_meV_per_atom": 14, "magnetic_order": "none"}, "notes_on_the_results": {"notes": ["Charges from +1 to −1 were calculated, in a supercell of 78 atoms whose images lie 9.7 Å apart. There, at one mean-value k-point, away from Γ, VASP relaxed eight defect structures with PBEsol, and then, with r²SCAN, the best at each charge that the defect held. A relaxation stops, often at its first step in the second functional, once it is predicted to gain under 4 meV more in the first or 8 meV in the second, and that gain is counted. One that runs out of steps may have up to 50 meV left. The size correction (after Kumagai and Oba) uses a static permittivity of over 200.", "VASP then relaxed the perfect cell and two of the defect's structures in HSE06, on the same lattice. The perfect cell's atoms moved by up to 0.01 Å, which gained 0.03 eV, and the defect's structures were given the same moves beforehand. The valence-band top is the perfect cell's highest level, moved by r²SCAN's step from its k-point to the true top. The gap of 3.40 eV is HSE06's by our DFT code on r²SCAN's structure, plus the 0.02 eV by which relaxing widened it at the cell's k-point.", "With r²SCAN, VASP also relaxed the states that are stable or nearly so in a larger supercell, of 192 atoms whose images lie 13.0 Å apart, and corrected them likewise. That changed their energies by +0.03 eV at +1 and 0.00 eV at 0. HSE06 wasn't run in that cell, and its energies at those charges are given the same changes.", "As the Fermi level rises through the gap, the defect's charge goes from +1 to 0. (+1/0) lies 3.15 eV above the valence-band top and 0.25 eV below the conduction-band bottom. No negative state was found to be stable in the gap (but no starting structure put a second electron into the first one's distortion).", "Counting from the valence-band top, the study from r²SCAN's energies, in HSE06's gap of 3.38 eV on r²SCAN's structure, has (+1/0) at 3.29 eV. That study's energy at a charge of 0 isn't plain r²SCAN's, whose self-interaction tends to spread a carrier. The trapped electron's energy is taken from its orbital, as calculated in the same structure without that carrier.", "At a charge of +1, it has 3 Ti at 2.31 Å and 5 O at 2.66 to 2.80 Å, where O had 3 Ti at 1.94 to 1.99 Å and 5 O at 2.52 to 2.78 Å. At a charge of 0, with one unpaired electron and 73% of the atoms' spin on one Ti, it has 3 Ti at 2.30 to 2.32 Å and 4 O at 2.67 to 2.79 Å, where O had 3 Ti at 1.94 to 1.99 Å and 4 O at 2.52 to 2.78 Å.", "The defect's own relaxation in HSE06 gained 0.03 eV at +1 and 0.12 eV at 0.", "At a charge of 0 the defect can capture a hole from the valence-band top, which frees 3.15 eV. The atoms then move, by 1.3 amu^½ Å in mass-weighted distance, and give 0.80 eV to phonons, so the emission peaks at 2.35 eV. Of that relaxation, 0.22 eV is the correction for the cell's size, mostly for the ions' polarisation beyond it. The motion and its forces are only those within the cell. By the forces that set off that motion, the phonons' mean energy is 82 meV, and so the Huang–Rhys factor is 9.8. That makes the band 0.60 eV wide at half its height in the cold, and 0.63 eV at 300 K. The two states' parabolas cross 1.7 eV up, which is the classical barrier to capture without light. Any error in HSE06's gap passes into these energies. Stiff modes rule the phonons' mean energy, so the Huang–Rhys factor is a lower bound. In our one test, HSE06 put the emission of C in GaN 0.6 eV too low.", "The remaining notes are on the crystal's structure and ground state.", "The crystal lies 14 meV per atom above another structure of this formula, a measured one (COD 7206075) in space group I4_1/amd."]}, "run_times": {"this_property": ["Our DFT code, r²SCAN single point (6 atoms, 144 k-points): 5 s on 4 vCPUs (AMD EPYC).", "Our DFT code, HSE06 single point with band energies (6 atoms, 200 k-points, bands at 3 k-points): 17 s on 16 vCPUs (AMD EPYC).", "Our DFT code, r²SCAN single point with band energies (6 atoms, 490 k-points, bands at 4 k-points): 9 s on 4 vCPUs (Intel Xeon).", "Our DFT code, r²SCAN DFPT Γ-point phonons, permittivity and Born charges with their ground state (6 atoms, 216 k-points, 216-point k-mesh for the density and further k-points of its own for the field's response): 23 s on 4 vCPUs (AMD EPYC).", "Our DFT code, r²SCAN DFPT Γ-point phonons with their ground state (6 atoms, 882 k-points): 14 s on 16 vCPUs (AMD EPYC).", "pydefect, finite-size charge corrections, 16 runs: 2 to 4 s each on 4 vCPUs, summing to 38 s.", "Its runs, timed or not, include those on the perfect crystal, and the semilocal search for the defect's structures."]}}